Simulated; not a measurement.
{"material": "amorphous SiO₂/largely crystalline HfO₂ with an oxide layer of 50% Ag and 50% Mg", "family": "dipole layers between amorphous silica and largely crystalline hafnia", "design": {"dopant": "Mg", "codopant": "Ag", "share": 50}, "added_cations_1e14_per_cm2": {"Ag": 3.63, "Mg": 3.63}, "method": "Learned potentials made this structure. NEP89 quenched the two films, and PET-MAD relaxed them, and then, with every mass set to 25 u, melted the middle of the stack at 5000 K, held it at 3200 K for 4.5 ps, cooled it to 1400 K in 9 ps and then to 100 K, and relaxed it. r²SCAN at 500 eV (PAW, Γ point, dipole correction) then relaxed it for up to 12 steps, towards 0.12 eV/Å. Atoms tagged 0 stayed where the potentials put them, and those tagged 2 moved as one body. The undoped stacks' and crystalline oxides' values were calculated beforehand in the DFT code, with the same PAW files. A threshold shift is the vacuum step of a blank, which is the same stack with a layer of HfO₂, less this stack's.", "check_against_measurements": "This method missed its check: for six elements, differences between mean shifts were 0.32 V off, where 0.25 was allowed and predicting no change gives 0.44. That supports a large change's direction, and not its size. The other quantities are unchecked. No measured shift was compared for Ag.", "limits": "There is no silicon channel, gate metal or fixed charge, and the layer was put at the interface by hand. The potentials have no explicit long-range electrostatics. PET-MAD's energies favour large dipoles more than r²SCAN's do, so it probably exaggerates differences between layers. The slab's free faces can set its gap. The melt's height is fixed by an assumed volume for each oxide, which the added thickness mostly repeats.", "note": "This is one small glass. Its step scatters from glass to glass by 0.6 to 1.2 V, depending on the layer, so only the mean of many is a prediction. A state's shares are as the DFT code divides it among the atoms, and another division would give other shares.", "zero_of_the_shifts": "The blank only adds HfO₂ to HfO₂, which should shift nothing, yet its vacuum step lies 0.26 ± 0.05 V from that of the stack with no layer, for an unknown cause. So the zero of these shifts is unsure by about that much, and those from the blank were mostly more negative than the measured ones.", "threshold_shift_of_all_cells_V": {"mean": -0.776, "standard_error": 0.081, "cells": 123, "mean_from_the_stack_with_no_layer": -0.506}, "r2SCAN": {"vacuum_step_hafnia_less_silica_eV": -2.014, "slab_gap_eV": 3.058, "highest_filled_state_shares": {"O": 0.41, "Si": 0.01, "Hf": 0.02, "Ag": 0.55, "Mg": 0.0}, "lowest_empty_state_shares": {"O": 0.44, "Si": 0.04, "Hf": 0.06, "Ag": 0.44, "Mg": 0.02}, "threshold_shift_V": 0.388, "largest_force_left_eV_per_angstrom": 0.298, "dopants": {"Ag": {"effective_coordination_number": 3.18, "oxygen_bond_angstrom": 2.301, "share_of_its_oxygens_on_Si": 0.62, "share_of_its_oxygens_on_Hf": 0.38}, "Mg": {"effective_coordination_number": 4.09, "oxygen_bond_angstrom": 2.03, "share_of_its_oxygens_on_Si": 0.56, "share_of_its_oxygens_on_Hf": 0.69}}, "Si_O_Si_bridges": 42, "oxygens_on_one_Si": 13, "O_O_bonds": 0}, "structure_from_the_learned_potentials": {"cell_angstrom": [10.5, 10.5, 28.0], "elements": "O Si O O O O O O O O O O O Si Si Si O O Si Si O O O O Si Si O Si Si O Si O Si O O O O Si O Si Si O O O Si O O O O O Si O O O O O O O Si O Si O Si O O Si Si Si Si O O O O Hf O O O Hf O O O Hf O O Hf O O Hf Hf O O Hf O O O O Hf O O O O Hf Hf O Hf O Hf Hf O Hf O O O Hf O O Hf O O Hf O O O Hf Hf O Hf O O O O Hf Hf O O Hf O O O O O Hf O O O Ag O O O O Ag O Mg Ag Mg Ag Mg Mg", "tags": "10011000111011110011001000001110011011000111110101101001111000011100110012112122211122112221111112212122222121121222112122112111221221122111222111111111111111", "positions_angstrom": [[0.103, 4.78, 18.888], [8.002, 7.991, 6.043], [7.133, 3.147, 7.414], [6.766, 4.545, 10.19], [0.236, 5.21, 15.439], [8.863, 3.274, 5.506], [6.727, 7.056, 5.656], [1.797, 2.548, 8.493], [9.348, 6.683, 17.083], [5.602, 3.198, 12.177], [2.649, 6.536, 10.879], [3.029, 1.208, 6.579], [0.739, 9.572, 11.682], [6.567, 10.028, 13.801], [1.006, 3.389, 12.069], [2.235, 6.238, 12.401], [7.755, 9.486, 5.382], [6.931, 1.698, 5.157], [6.927, 4.157, 11.764], [4.527, 9.907, 11.835], [6.109, 5.636, 7.789], [7.339, 0.576, 7.518], [6.862, 1.719, 9.914], [2.779, 5.827, 8.395], [5.842, 5.8, 6.202], [6.678, 1.872, 8.284], [9.803, 2.257, 7.962], [6.895, 0.259, 5.959], [3.205, 9.75, 9.444], [1.028, 5.073, 12.292], [0.289, 6.591, 16.303], [10.271, 7.116, 8.174], [10.006, 3.238, 6.644], [2.475, 2.709, 12.27], [7.194, 5.467, 12.666], [5.298, 10.439, 5.961], [5.03, 6.455, 9.908], [6.636, 1.728, 11.629], [10.113, 4.796, 7.089], [2.876, 5.554, 6.795], [8.895, 7.682, 8.833], [7.909, 2.878, 11.849], [0.226, 2.89, 13.428], [2.894, 0.693, 9.991], [0.43, 9.58, 10.089], [1.207, 10.18, 14.187], [8.03, 8.326, 7.628], [3.73, 4.162, 10.243], [1.516, 6.285, 6.21], [5.073, 0.915, 11.522], [1.704, 9.272, 12.928], [4.183, 9.732, 8.127], [7.194, 0.705, 12.835], [0.881, 2.665, 5.994], [4.234, 6.1, 6.072], [9.549, 8.73, 9.89], [7.803, 6.753, 9.59], [1.74, 9.007, 9.286], [3.547, 5.663, 9.822], [3.01, 3.944, 6.602], [10.464, 6.344, 6.75], [6.355, 4.455, 5.387], [4.367, 0.51, 7.165], [0.364, 3.021, 10.606], [0.104, 0.591, 9.643], [6.447, 5.872, 9.342], [2.219, 2.569, 6.913], [7.271, 3.165, 5.801], [0.388, 2.107, 9.218], [4.169, 9.0, 10.556], [9.401, 7.14, 5.744], [5.075, 1.674, 8.067], [3.224, 1.227, 16.646], [9.181, 10.097, 22.415], [3.65, 10.146, 18.633], [1.732, 7.633, 13.095], [5.68, 8.633, 21.021], [8.91, 5.831, 18.784], [2.181, 0.856, 20.835], [2.182, 3.382, 21.023], [7.431, 0.89, 22.79], [3.889, 3.307, 16.648], [6.033, 9.994, 17.495], [0.734, 7.54, 19.239], [7.43, 7.515, 21.311], [3.929, 6.141, 22.782], [2.154, 3.353, 17.82], [5.612, 6.355, 18.471], [2.181, 10.098, 22.416], [3.932, 8.949, 22.842], [9.179, 0.851, 20.832], [5.55, 0.936, 18.786], [7.205, 4.854, 18.169], [7.426, 7.249, 19.214], [0.383, 1.545, 15.753], [8.99, 10.193, 17.186], [7.03, 3.602, 16.596], [3.931, 0.891, 22.786], [2.181, 8.632, 21.024], [1.192, 10.112, 17.736], [5.682, 6.108, 20.83], [2.001, 5.176, 18.777], [3.931, 2.266, 21.316], [9.181, 3.376, 21.026], [5.681, 4.85, 22.412], [7.428, 3.701, 22.841], [3.929, 7.517, 21.313], [9.998, 3.351, 15.323], [7.43, 8.949, 22.838], [4.352, 10.095, 16.375], [8.147, 3.811, 14.959], [0.432, 3.698, 22.841], [6.086, 7.246, 16.78], [5.682, 10.1, 22.415], [9.182, 8.628, 21.023], [0.428, 6.139, 22.791], [9.16, 1.258, 18.463], [3.88, 7.364, 19.154], [9.184, 6.1, 20.83], [2.248, 1.308, 18.521], [2.175, 6.105, 20.832], [3.931, 3.7, 22.841], [8.931, 2.738, 17.141], [0.177, 10.024, 16.023], [0.43, 7.511, 21.316], [5.664, 2.219, 17.144], [2.332, 8.423, 18.341], [0.398, 1.867, 19.193], [0.431, 8.948, 22.843], [7.43, 6.142, 22.782], [5.415, 4.364, 15.695], [2.18, 4.849, 22.414], [7.43, 2.264, 21.316], [0.346, 8.056, 15.636], [3.987, 2.157, 19.23], [0.431, 2.263, 21.315], [5.681, 3.383, 21.021], [7.556, 9.171, 14.722], [4.119, 4.973, 18.045], [7.377, 1.776, 19.188], [5.683, 0.857, 20.834], [9.181, 4.848, 22.415], [0.429, 0.888, 22.787], [1.704, 6.439, 17.195], [5.73, 9.118, 12.648], [6.748, 6.348, 14.785], [3.202, 9.91, 12.78], [3.481, 5.653, 13.258], [5.324, 0.072, 14.725], [3.204, 8.52, 16.46], [9.374, 5.574, 12.819], [3.048, 3.144, 14.887], [1.82, 1.702, 14.235], [3.897, 6.621, 15.365], [3.665, 2.296, 10.59], [5.344, 6.894, 12.348], [7.439, 8.804, 16.687], [3.966, 3.738, 13.281]]}, "structure_after_r2SCAN": {"cell_angstrom": [10.5, 10.5, 28.0], "elements": "O Si O O O O O O O O O O O Si Si Si O O Si Si O O O O Si Si O Si Si O Si O Si O O O O Si O Si Si O O O Si O O O O O Si O O O O O O O Si O Si O Si O O Si Si Si Si O O O O Hf O O O Hf O O O Hf O O Hf O O Hf Hf O O Hf O O O O Hf O O O O Hf Hf O Hf O Hf Hf O Hf O O O Hf O O Hf O O Hf O O O Hf Hf O Hf O O O O Hf Hf O O Hf O O O O O Hf O O O Ag O O O O Ag O Mg Ag Mg Ag Mg Mg", "tags": "10011000111011110011001000001110011011000111110101101001111000011100110012112122211122112221111112212122222121121222112122112111221221122111222111111111111111", "positions_angstrom": [[-0.382, 4.561, 18.383], [8.002, 7.991, 6.043], [7.133, 3.147, 7.414], [6.761, 4.532, 10.129], [-0.384, 4.991, 15.026], [8.863, 3.274, 5.506], [6.727, 7.056, 5.656], [1.797, 2.548, 8.493], [8.872, 6.602, 16.635], [5.65, 3.146, 12.126], [2.62, 6.492, 10.786], [3.029, 1.208, 6.579], [0.915, 9.459, 11.57], [6.764, 9.985, 13.638], [0.996, 3.308, 11.957], [2.226, 6.118, 12.284], [7.755, 9.486, 5.382], [6.931, 1.698, 5.157], [6.949, 4.136, 11.693], [4.584, 9.836, 11.876], [6.109, 5.636, 7.789], [7.339, 0.576, 7.518], [6.839, 1.678, 9.896], [2.779, 5.827, 8.395], [5.842, 5.8, 6.202], [6.678, 1.872, 8.284], [9.803, 2.257, 7.962], [6.895, 0.259, 5.959], [3.198, 9.727, 9.428], [1.006, 4.987, 12.209], [-0.2, 6.4, 15.813], [10.271, 7.116, 8.174], [10.006, 3.238, 6.644], [2.482, 2.698, 12.026], [7.238, 5.477, 12.546], [5.298, 10.439, 5.961], [5.045, 6.501, 9.887], [6.655, 1.724, 11.58], [10.113, 4.796, 7.089], [2.876, 5.554, 6.795], [8.895, 7.682, 8.833], [7.951, 2.88, 11.748], [0.15, 2.709, 13.22], [2.883, 0.666, 9.96], [0.473, 9.547, 10.015], [1.044, 9.996, 14.063], [8.03, 8.326, 7.628], [3.869, 4.158, 10.133], [1.516, 6.285, 6.21], [5.08, 0.857, 11.575], [1.746, 9.117, 12.892], [4.183, 9.732, 8.127], [7.328, 0.692, 12.708], [0.881, 2.665, 5.994], [4.234, 6.1, 6.072], [9.564, 8.726, 9.886], [7.807, 6.761, 9.6], [1.749, 8.992, 9.156], [3.594, 5.655, 9.775], [3.01, 3.944, 6.602], [10.464, 6.344, 6.75], [6.355, 4.455, 5.387], [4.367, 0.51, 7.165], [0.282, 3.042, 10.515], [0.12, 0.57, 9.635], [6.452, 5.886, 9.33], [2.219, 2.569, 6.913], [7.271, 3.165, 5.801], [0.379, 2.086, 9.192], [4.102, 8.984, 10.599], [9.401, 7.14, 5.744], [5.075, 1.674, 8.067], [2.718, 0.994, 16.005], [8.732, 9.909, 21.884], [3.188, 9.968, 18.031], [1.745, 7.484, 13.034], [5.232, 8.445, 20.491], [8.455, 5.61, 18.277], [1.732, 0.668, 20.304], [1.733, 3.193, 20.493], [6.982, 0.702, 22.26], [3.489, 3.102, 16.347], [5.566, 9.621, 17.147], [0.325, 7.276, 18.71], [6.981, 7.327, 20.781], [3.48, 5.953, 22.252], [1.657, 3.149, 17.341], [5.145, 6.142, 18.018], [1.732, 9.91, 21.886], [3.483, 8.761, 22.312], [8.73, 0.662, 20.301], [5.083, 0.642, 18.303], [6.746, 4.619, 17.771], [6.999, 7.122, 18.675], [-0.239, 1.254, 15.394], [8.544, 9.889, 17.05], [6.609, 3.215, 16.284], [3.482, 0.703, 22.256], [1.732, 8.443, 20.494], [0.716, 9.84, 17.166], [5.233, 5.919, 20.299], [1.504, 5.0, 18.276], [3.482, 2.078, 20.785], [8.732, 3.188, 20.496], [5.232, 4.662, 21.881], [6.979, 3.512, 22.311], [3.48, 7.329, 20.783], [9.49, 3.083, 14.896], [6.981, 8.761, 22.308], [4.012, 9.909, 15.828], [7.605, 3.36, 14.573], [-0.017, 3.51, 22.311], [5.755, 6.973, 16.343], [5.233, 9.911, 21.884], [8.734, 8.44, 20.493], [-0.021, 5.951, 22.261], [8.726, 1.054, 18.068], [3.455, 7.222, 18.633], [8.735, 5.912, 20.3], [1.743, 1.046, 17.917], [1.726, 5.917, 20.302], [3.483, 3.512, 22.31], [8.553, 2.611, 16.794], [-0.59, 9.743, 15.42], [-0.018, 7.323, 20.786], [5.184, 1.822, 16.625], [1.871, 8.231, 17.707], [-0.017, 1.652, 18.715], [-0.017, 8.759, 22.312], [6.981, 5.954, 22.252], [5.051, 4.108, 15.398], [1.732, 4.661, 21.884], [6.981, 2.075, 20.786], [-0.094, 7.822, 15.088], [3.517, 1.926, 18.657], [-0.018, 2.075, 20.785], [5.232, 3.195, 20.49], [7.949, 9.325, 14.539], [3.642, 4.769, 17.677], [6.892, 1.625, 18.66], [5.235, 0.669, 20.304], [8.732, 4.66, 21.884], [-0.02, 0.7, 22.256], [1.24, 6.233, 16.651], [5.911, 9.048, 12.518], [6.584, 5.985, 14.578], [3.308, 9.707, 12.951], [3.502, 5.493, 13.042], [5.514, -0.118, 14.586], [2.913, 8.312, 15.922], [9.416, 5.704, 12.492], [2.674, 3.119, 14.614], [1.532, 1.5, 14.305], [3.717, 6.391, 15.089], [3.658, 2.298, 10.425], [5.26, 6.862, 12.284], [7.142, 8.437, 16.693], [3.919, 3.592, 13.178]]}, "run_times": ["melt and quench of 2 cells with the learned potential PET-MAD, 64 runs (158 atoms): 2,712 to 5,168 s each on 4 vCPUs (AMD EPYC, Intel Xeon).", "r²SCAN relaxation, 124 runs (158 atoms): 103 to 993 s each on 16 vCPUs (AMD EPYC, Intel Xeon).", "HSE06 single point, 3 runs (158 atoms): 887 to 1,082 s each on 16 vCPUs (Intel Xeon)."]}